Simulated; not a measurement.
{"formula": "Ni3Pd2Ga8", "space_group": "Cmmm", "property": "Bader charges", "method": {"name": "r²SCAN, with Bader's analysis of the density", "program": "our DFT code", "known_error": "In our tests on over 100 crystals, our DFT code's and VASP's mean charges of an element differed by 0.01 e in the median, and by about 0.3 e at most, in perchlorates, where our DFT code's match a calculation with all the electrons."}, "notes": ["Sites are numbered by element in the order of the structure's list, and are given only where an element's atoms differ by 0.05 e or more.", "A Bader charge is not an oxidation state: in a salt it's usually smaller, and in an alloy it also counts how the atoms share the space.", "Our own script averages the atoms' charges, and gives any maximum of the density on a bond between two like atoms of a non-metal or metalloid to those atoms.", "Electrons between the atoms, as in an electride, count as an atom's unless the density has a maximum there."], "structure": {"cell": {"a": 7.989, "b": 12.176, "c": 4.006}, "sites": [["Ni", "2a", 0, 0, 0], ["Ni", "4h", 0.2394, 0, 0.5], ["Pd", "4i", 0, 0.2521, 0], ["Ga", "4j", 0, 0.1257, 0.5], ["Ga", "4j", 0, 0.3881, 0.5], ["Ga", "8p", 0.2434, 0.3818, 0]], "relaxed_in": "r²SCAN", "starting_structure": "a calculated one from the Alexandria database"}, "values": {"mean_charges_e": {"Ni": -0.47, "Pd": -0.86, "Ga": 0.39}, "charges_of_unlike_sites_e": {"Ni1": -0.2, "Ni2": -0.6}, "mean_basin_volumes_Å3": {"Ni": 13.1, "Pd": 19.7, "Ga": 14.5}}, "ground_state": {"method": "r²SCAN", "program": "our DFT code", "energy_above_hull_meV_per_atom": 63, "magnetic_order": "none"}, "run_times": {"this_property": ["Our DFT code, r²SCAN single point with Bader charges (13 atoms, 448 k-points): 10 s on 16 vCPUs (AMD EPYC)."]}}